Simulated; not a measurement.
{"formula": "Ca2Ni2Zn", "space_group": "Immm", "property": "optical response and colour of a metal", "method": {"name": "r²SCAN", "program": "dft", "known_error": "In our tests on 21 metals, its reflectance near 633 nm missed the measured one by 4 percentage points in the median, but by 19 to 28 in copper, TiN and AuAl₂, and in an earlier test by 38 in VN."}, "notes": ["The spectrum is that of independent particles, without local fields or spin–orbit coupling. The free electrons' damping isn't calculated, but taken as 0.1 eV. The transitions between bands are smeared by 0.1 eV, and their lifetimes, which would smooth peaks and dips, are left out.", "A reflectance is a flat surface's at normal incidence, and the colour is that of its mirror reflection in daylight. They and ε are means over polarisations. The film is free-standing and has that mean ε, and the sunlight is AM1.5G. The sphere is far smaller than the wavelength, and a value for a range is a mean over photon energy. The dip is the lowest clear local minimum from 390 to 750 nm, and its place is only rough.", "The lowest plasmon is taken as the first energy at which ε₁ rises through zero with an ε₂ under 2, or under 5 if that zero is sharp. The strongest peak of energy loss can lie far higher."], "structure": {"cell": {"a": 4.124, "b": 5.243, "c": 8.747}, "sites": [["Ca", "4i", 0, 0, 0.3032], ["Ni", "4g", 0, 0.2572, 0], ["Zn", "2b", 0, 0.5, 0.5]], "relaxed_in": "r²SCAN", "starting_structure": "a calculated one from the Open Quantum Materials Database"}, "values": {"unscreened_plasma_energy_of_free_electrons_eV": 4.63, "least_unscreened_plasma_energy_over_polarisations_eV": 3.91, "polarisation_of_plasmon_and_onset": "along a", "lowest_plasmon_eV": 6.16, "interband_onset_eV": null, "reflectance_percent": {"450 nm": 54, "550 nm": 52, "633 nm": 53, "650 nm": 54}, "permittivity_at_633_nm": {"ε1": -3.5, "ε2": 14}, "dip_in_reflectance": {"wavelength_nm": 520, "reflectance_percent": 51}, "interband_ε2": {"0.5 eV": 43, "0.75 eV": 30, "1 eV": 25, "1.25 eV": 21, "1.5 eV": 17, "2 eV": 13, "3 eV": 9.0, "5 eV": 3.0}, "plasmonic_quality_−ε1/ε2_at_633_nm": 0.26, "colour_CIELAB": {"L*": 77, "a*": 2, "b*": -2, "C*": 3}, "sunlight_absorbed_by_an_opaque_piece_percent": 41, "daylight_through_a_10_nm_film_percent": 32, "width_of_hyperbolic_range_eV": 0.0, "absorption_of_a_small_sphere_in_water_um2_per_um3": {"400 to 700 nm": 19, "700 to 1350 nm": 7.1}, "mean_interband_ε2_from_800_to_2500_nm": 26}, "ground_state": {"method": "r²SCAN", "program": "dft", "energy_above_hull_meV_per_atom": 0, "magnetic_order": "none"}, "notes_on_the_results": {"notes": ["The free electrons' plasma energy is 4.63 eV (5.4 along a, 4.5 along b and 3.9 along c). The plasmon is given for light polarised along a, where the crystal conducts best. With the transitions between bands, the lowest plasmon lies at 6.16 eV, where that polarisation's ε₁ rises through zero and ε₂, with the free electrons' part, is 1.7. By axis, the lowest plasmons are: 6.16 eV along a, 6.39 eV along b and none under 8 eV (a zero at 1.28 eV is too damped) along c.", "Up to 8 eV, the mean ε₂ of the transitions between bands has a local peak of 3.2 at 6.8 eV. For light polarised along a, the ε₂ of the transitions between bands is already over 1 at 0.3 eV, the lowest energy that is looked at, so no onset is given. A clear window, in which it stays under 1 just above the plasmon, is looked for only where the plasmon lies under 5 eV.", "At 633 nm, by axis, ε is −9.2 + 12i along a, −3.5 + 20i along b and 2.1 + 9.9i along c. Depending on the polarisation, it reflects 65% along a, 57% along b and 38% along c, a contrast of 26 points by the unrounded values.", "Between 0.5 and 5 eV, a small sphere of it in water absorbs with its most prominent peak at 4.76 eV, where its cross-section for each volume is 160 μm² per μm³ and ε is −2.9 + 2.2i for the polarisation that absorbs most. The sphere's plasmon needs ε₁ near −3.5 and a small ε₂.", "From 1.29 eV to 3.23 eV, ε₁ is negative for one polarisation and positive for another, and that is the widest of several such stretches. But to count as hyperbolic it has to be larger in size than ε₂ in both, and no such range is 0.05 eV wide. Within that stretch it comes nearest at 2.68 eV, where ε is −6.2 + 13i along a, −9.9 + 11i along b and 3.6 + 8.9i along c."]}, "run_times": {"this_property": ["r²SCAN single point with independent-particle optics (5 atoms, 784 k-points, 49 empty bands): 12 min on 4 vCPUs (AMD EPYC)."]}}